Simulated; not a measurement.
{"formula": "YAgAl2", "space_group": "Cmcm", "property": "optical response and colour of a metal", "method": {"name": "r²SCAN", "program": "dft", "known_error": "In our tests on 21 metals, its reflectance near 633 nm missed the measured one by 4 percentage points in the median, but by 19 to 28 in copper, TiN and AuAl₂, and in an earlier test by 38 in VN."}, "notes": ["The spectrum is that of independent particles, without local fields or spin–orbit coupling. The free electrons' damping isn't calculated, but taken as 0.1 eV. The transitions between bands are smeared by 0.1 eV, and their lifetimes, which would smooth peaks and dips, are left out.", "A reflectance is a flat surface's at normal incidence, and the colour is that of its mirror reflection in daylight. They and ε are means over polarisations. The film is free-standing and has that mean ε, and the sunlight is AM1.5G. The sphere is far smaller than the wavelength, and a value for a range is a mean over photon energy.", "r²SCAN puts the filled d bands of Ag too high, so any transitions from them begin too low, in a true metal by some tenths of an eV.", "The lowest plasmon is taken as the first energy at which ε₁ rises through zero with an ε₂ under 2, or under 5 if that zero is sharp. The strongest peak of energy loss can lie far higher. Over 8 eV ε₁ often grazes zero, so the plasmon can be many eV wide, and another zero could have counted. Its energy hasn't been tested against measurement."], "structure": {"cell": {"a": 4.492, "b": 10.361, "c": 6.773}, "sites": [["Y", "4c", 0, 0.0838, 0.25], ["Ag", "4c", 0, 0.7936, 0.25], ["Al", "8f", 0, 0.3758, 0.0537]], "relaxed_in": "r²SCAN", "starting_structure": "a calculated one from the Alexandria database"}, "values": {"unscreened_plasma_energy_of_free_electrons_eV": 3.71, "least_unscreened_plasma_energy_over_polarisations_eV": 3.45, "polarisation_of_plasmon_and_onset": "along b", "lowest_plasmon_eV": 13.94, "interband_onset_eV": null, "reflectance_percent": {"450 nm": 54, "550 nm": 57, "633 nm": 57, "650 nm": 57}, "permittivity_at_633_nm": {"ε1": 1.8, "ε2": 27}, "interband_ε2": {"0.5 eV": 16, "0.75 eV": 35, "1 eV": 33, "1.25 eV": 24, "1.5 eV": 23, "2 eV": 26, "3 eV": 16, "5 eV": 6.8}, "colour_CIELAB": {"L*": 80, "a*": 0, "b*": 3, "C*": 3}, "sunlight_absorbed_by_an_opaque_piece_percent": 44, "daylight_through_a_10_nm_film_percent": 19, "width_of_hyperbolic_range_eV": 0.0, "absorption_of_a_small_sphere_in_water_um2_per_um3": {"400 to 700 nm": 13, "700 to 1350 nm": 4.7}, "mean_interband_ε2_from_800_to_2500_nm": 28}, "ground_state": {"method": "r²SCAN", "program": "dft", "energy_above_hull_meV_per_atom": 48, "magnetic_order": "none"}, "notes_on_the_results": {"notes": ["The free electrons' plasma energy is 3.71 eV (3.7 along a, 4.0 along b and 3.5 along c). The plasmon is given for light polarised along b, where the crystal conducts best. That polarisation's ε₁ first rises through zero at 0.60 eV, but with an ε₂ of 28 that is too damped to count as a plasmon. The lowest zero that is sharp, or has little loss, is the plasmon at 13.94 eV.", "Up to 8 eV, the mean ε₂ of the transitions between bands has local peaks of 40 at 0.9 eV and 28 at 1.8 eV. For light polarised along b, the ε₂ of the transitions between bands is already over 1 at 0.3 eV, the lowest energy that is looked at, so no onset is given. A clear window, in which it stays under 1 just above the plasmon, is looked for only where the plasmon lies under 5 eV.", "At 633 nm, by axis, ε is 6.6 + 24i along a, −1.9 + 31i along b and 0.77 + 27i along c. Depending on the polarisation, it reflects 53% along a, 61% along b and 58% along c, a contrast of 8 points.", "The absorption of a small sphere of it in water has no strong, clear peak between 0.5 and 5 eV, but rises to 75 μm² per μm³ by 5 eV. The sphere's plasmon needs ε₁ near −3.5 and a small ε₂.", "From 2.44 eV to 3.81 eV, ε₁ is negative for one polarisation and positive for another, and that is the widest of several such stretches. But to count as hyperbolic it has to be larger in size than ε₂ in both, and no such range is 0.05 eV wide. Within that stretch it comes nearest at 2.84 eV, where ε is 4.9 + 15i along a, −8.3 + 14i along b and −0.88 + 18i along c.", "The remaining notes are on the crystal's structure and ground state.", "Another structure of this formula, one built by analogy with a form of PrAgAl₂, in space group R-3m, lies 30 meV per atom below the crystal."]}, "run_times": {"this_property": ["r²SCAN single point with independent-particle optics (8 atoms, 480 k-points, 240-point k-mesh for the optics, 94 bands, k·p interpolation between the k-points): 69 s on 4 vCPUs (AMD EPYC)."]}}